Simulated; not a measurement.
{"series": "Dopants on 6.25% of the N sites of cubic BN (5.3×10²¹ cm⁻³)", "what_changes": "the dopant", "about": "These values are gathered from the members' own records, and the series may have further members that aren't given here. A pair of members is compared in the methods that have both. The methods disagree on it if two put it in opposite orders, each by more than any stated margin, and it's otherwise too close to tell if one is within that margin. Signs are counted likewise. A percentage is null where the mean size is within the margin. Agreement between methods doesn't show that they're right.", "quantities": [{"quantity": "free electrons for each dopant, with holes negative", "methods_and_checks": ["Plane-wave PAW calculations in VASP 6.6.1 (our patched build) of ordered supercells with the undoped lattice, on r²SCAN's structures (with rVV10 in a layered host), with no spin–orbit coupling. Our own script unfolds their bands onto the host's."], "members": [{"member": "C", "note": "In HSE06, r²SCAN, TASK and LAK its effect on the Fermi level is uncertain. In HSE06, r²SCAN, TASK and LAK it mixes so much with the band that its mass is rough.", "HSE06": -1.0, "r²SCAN": -1.0, "TASK": -1.0, "LAK": -1.0}, {"member": "O", "note": "In r²SCAN and TASK its effect on the Fermi level is uncertain. In HSE06, r²SCAN, TASK and LAK it mixes so much with the band that its mass is rough.", "HSE06": 1.0, "r²SCAN": 1.0, "TASK": 1.0, "LAK": 1.0}, {"member": "Si", "note": "Another site or form lies close, and the other methods might prefer it. In HSE06, r²SCAN, TASK and LAK it has a moment. In HSE06, r²SCAN, TASK and LAK its carriers are neither clearly free nor clearly bound. In HSE06, r²SCAN, TASK and LAK a band edge isn't well defined."}, {"member": "S", "note": "In HSE06, r²SCAN, TASK and LAK its effect on the Fermi level is uncertain.", "HSE06": 1.0, "r²SCAN": 1.0, "TASK": 1.0, "LAK": 1.0}, {"member": "Ge", "note": "Another site or form lies close, and the other methods might prefer it. In HSE06, r²SCAN, TASK and LAK it has a moment. In HSE06, r²SCAN, TASK and LAK its carriers are neither clearly free nor clearly bound. In HSE06, r²SCAN, TASK and LAK a band edge isn't well defined."}, {"member": "Se", "note": "In HSE06, r²SCAN, TASK and LAK its effect on the Fermi level is uncertain.", "HSE06": 1.0, "r²SCAN": 1.0, "TASK": 1.0, "LAK": 1.0}], "agreement": {"margin": 0.15, "all methods": {"on_each_member's_sign": {"agree": 4, "disagree": 0}, "on_each_pair's_order": {"agree": 3, "disagree": 0, "too_close_to_tell": 3}}, "r²SCAN against HSE06": {"on_each_member's_sign": {"agree": 4, "disagree": 0}, "on_each_pair's_order": {"agree": 3, "disagree": 0, "too_close_to_tell": 3}, "mean_difference": 0.0, "mean_absolute_difference_as_percent_of_the_mean_size": 0.0, "mean_absolute_difference_in_changes_between_members_as_percent_of_their_mean_size": 0.0}, "TASK against HSE06": {"on_each_member's_sign": {"agree": 4, "disagree": 0}, "on_each_pair's_order": {"agree": 3, "disagree": 0, "too_close_to_tell": 3}, "mean_difference": 0.0, "mean_absolute_difference_as_percent_of_the_mean_size": 0.0, "mean_absolute_difference_in_changes_between_members_as_percent_of_their_mean_size": 0.0}, "LAK against HSE06": {"on_each_member's_sign": {"agree": 4, "disagree": 0}, "on_each_pair's_order": {"agree": 3, "disagree": 0, "too_close_to_tell": 3}, "mean_difference": 0.0, "mean_absolute_difference_as_percent_of_the_mean_size": 0.0, "mean_absolute_difference_in_changes_between_members_as_percent_of_their_mean_size": 0.0}}}, {"quantity": "the change in the gap between the host's band edges, at the undoped lattice, in eV", "methods_and_checks": ["Plane-wave PAW calculations in VASP 6.6.1 (our patched build) of ordered supercells with the undoped lattice, on r²SCAN's structures (with rVV10 in a layered host), with no spin–orbit coupling. Our own script unfolds their bands onto the host's. None of these functionals has the carriers' dynamical screening, which narrows a real doped crystal's gap, and only the hybrid has part of their exchange. The gap's narrowing by carriers missed our check: for Si in β-Ga₂O₃ and Zn in GaAs, HSE06 gave only about 12% of that inferred from measurements, and the meta-GGAs about 5%. For 11 isovalent dopants in tetrahedral hosts and In₂O₃, HSE06's change of gap, with the lattice free, always had the measured sign, and a median error of 0.02 eV, or 18% (15 to 34% in the meta-GGAs). It missed our check on the differences between one host's dopants. The array's shape matters. For 147 dopants in two shapes of cell, scaled to one concentration, r²SCAN's change of gap differed by a median of 0.012 eV (28% of it), and for one in ten by over 0.04 eV, or more than its own size. The edges are the host's own, at Γ and at X, and each is the mean of any states that the dopant splits, at one k-point of the cell. Its own states, a split-off one or another valley may lie further into the gap."], "members": [{"member": "C", "note": "In HSE06, r²SCAN, TASK and LAK its effect on the Fermi level is uncertain. In HSE06, r²SCAN, TASK and LAK it mixes so much with the band that its mass is rough.", "HSE06": -0.517, "r²SCAN": -0.334, "TASK": -0.373, "LAK": -0.354}, {"member": "O", "note": "In r²SCAN and TASK its effect on the Fermi level is uncertain. In HSE06, r²SCAN, TASK and LAK it mixes so much with the band that its mass is rough.", "HSE06": -0.082, "r²SCAN": 0.052, "TASK": 0.026, "LAK": 0.004}, {"member": "Si", "note": "Another site or form lies close, and the other methods might prefer it. In HSE06, r²SCAN, TASK and LAK it has a moment. In HSE06, r²SCAN, TASK and LAK its carriers are neither clearly free nor clearly bound. In HSE06, r²SCAN, TASK and LAK a band edge isn't well defined."}, {"member": "S", "note": "In HSE06, r²SCAN, TASK and LAK its effect on the Fermi level is uncertain.", "HSE06": -0.605, "r²SCAN": -0.469, "TASK": -0.588, "LAK": -0.554}, {"member": "Ge", "note": "Another site or form lies close, and the other methods might prefer it. In HSE06, r²SCAN, TASK and LAK it has a moment. In HSE06, r²SCAN, TASK and LAK its carriers are neither clearly free nor clearly bound. In HSE06, r²SCAN, TASK and LAK a band edge isn't well defined."}, {"member": "Se", "note": "In HSE06, r²SCAN, TASK and LAK its effect on the Fermi level is uncertain.", "HSE06": -0.883, "r²SCAN": -0.703, "TASK": -0.829, "LAK": -0.809}], "agreement": {"margin": 0.01, "all methods": {"on_each_member's_sign": {"agree": 3, "disagree": 1}, "on_each_pair's_order": {"agree": 6, "disagree": 0}}, "r²SCAN against HSE06": {"on_each_member's_sign": {"agree": 3, "disagree": 1}, "on_each_pair's_order": {"agree": 6, "disagree": 0}, "mean_difference": 0.158, "mean_absolute_difference_as_percent_of_the_mean_size": 30.3, "mean_absolute_difference_in_changes_between_members_as_percent_of_their_mean_size": 7.7}, "TASK against HSE06": {"on_each_member's_sign": {"agree": 3, "disagree": 1}, "on_each_pair's_order": {"agree": 6, "disagree": 0}, "mean_difference": 0.0808, "mean_absolute_difference_as_percent_of_the_mean_size": 15.5, "mean_absolute_difference_in_changes_between_members_as_percent_of_their_mean_size": 17.5}, "LAK against HSE06": {"on_each_member's_sign": {"agree": 3, "disagree": 0, "too_close_to_tell": 1}, "on_each_pair's_order": {"agree": 6, "disagree": 0}, "mean_difference": 0.0935, "mean_absolute_difference_as_percent_of_the_mean_size": 17.9, "mean_absolute_difference_in_changes_between_members_as_percent_of_their_mean_size": 14.0}}}, {"quantity": "the change in the gap once the lattice is free, in eV", "methods_and_checks": ["Plane-wave PAW calculations in VASP 6.6.1 (our patched build) of ordered supercells with the undoped lattice, on r²SCAN's structures (with rVV10 in a layered host), with no spin–orbit coupling. Our own script unfolds their bands onto the host's. None of these functionals has the carriers' dynamical screening, which narrows a real doped crystal's gap, and only the hybrid has part of their exchange. The gap's narrowing by carriers missed our check: for Si in β-Ga₂O₃ and Zn in GaAs, HSE06 gave only about 12% of that inferred from measurements, and the meta-GGAs about 5%. For 11 isovalent dopants in tetrahedral hosts and In₂O₃, HSE06's change of gap, with the lattice free, always had the measured sign, and a median error of 0.02 eV, or 18% (15 to 34% in the meta-GGAs). It missed our check on the differences between one host's dopants. The array's shape matters. For 147 dopants in two shapes of cell, scaled to one concentration, r²SCAN's change of gap differed by a median of 0.012 eV (28% of it), and for one in ten by over 0.04 eV, or more than its own size. The edges are the host's own, at Γ and at X, and each is the mean of any states that the dopant splits, at one k-point of the cell. Its own states, a split-off one or another valley may lie further into the gap. To that is added the undoped host's change of gap, in r²SCAN, under the strain that would free the doped cell."], "members": [{"member": "C", "note": "In HSE06, r²SCAN, TASK and LAK its effect on the Fermi level is uncertain. In HSE06, r²SCAN, TASK and LAK it mixes so much with the band that its mass is rough.", "HSE06": -0.529, "r²SCAN": -0.347, "TASK": -0.386, "LAK": -0.367}, {"member": "O", "note": "In r²SCAN and TASK its effect on the Fermi level is uncertain. In HSE06, r²SCAN, TASK and LAK it mixes so much with the band that its mass is rough.", "HSE06": -0.09, "r²SCAN": 0.044, "TASK": 0.017, "LAK": -0.005}, {"member": "Si", "note": "Another site or form lies close, and the other methods might prefer it. In HSE06, r²SCAN, TASK and LAK it has a moment. In HSE06, r²SCAN, TASK and LAK its carriers are neither clearly free nor clearly bound. In HSE06, r²SCAN, TASK and LAK a band edge isn't well defined."}, {"member": "S", "note": "In HSE06, r²SCAN, TASK and LAK its effect on the Fermi level is uncertain.", "HSE06": -0.674, "r²SCAN": -0.539, "TASK": -0.658, "LAK": -0.623}, {"member": "Ge", "note": "Another site or form lies close, and the other methods might prefer it. In HSE06, r²SCAN, TASK and LAK it has a moment. In HSE06, r²SCAN, TASK and LAK its carriers are neither clearly free nor clearly bound. In HSE06, r²SCAN, TASK and LAK a band edge isn't well defined."}, {"member": "Se", "note": "In HSE06, r²SCAN, TASK and LAK its effect on the Fermi level is uncertain.", "HSE06": -0.979, "r²SCAN": -0.8, "TASK": -0.926, "LAK": -0.906}], "agreement": {"margin": 0.01, "all methods": {"on_each_member's_sign": {"agree": 3, "disagree": 1}, "on_each_pair's_order": {"agree": 6, "disagree": 0}}, "r²SCAN against HSE06": {"on_each_member's_sign": {"agree": 3, "disagree": 1}, "on_each_pair's_order": {"agree": 6, "disagree": 0}, "mean_difference": 0.158, "mean_absolute_difference_as_percent_of_the_mean_size": 27.7, "mean_absolute_difference_in_changes_between_members_as_percent_of_their_mean_size": 6.7}, "TASK against HSE06": {"on_each_member's_sign": {"agree": 3, "disagree": 1}, "on_each_pair's_order": {"agree": 6, "disagree": 0}, "mean_difference": 0.0797, "mean_absolute_difference_as_percent_of_the_mean_size": 14.0, "mean_absolute_difference_in_changes_between_members_as_percent_of_their_mean_size": 15.5}, "LAK against HSE06": {"on_each_member's_sign": {"agree": 3, "disagree": 0, "too_close_to_tell": 1}, "on_each_pair's_order": {"agree": 6, "disagree": 0}, "mean_difference": 0.0927, "mean_absolute_difference_as_percent_of_the_mean_size": 16.3, "mean_absolute_difference_in_changes_between_members_as_percent_of_their_mean_size": 12.3}}}, {"quantity": "the lattice's mean linear strain over the dopants' density, in Å³", "methods_and_checks": ["r²SCAN in VASP 6.6.1 (our patched build): the stress of an ordered supercell, relaxed at the undoped lattice, over the host's stiffness. Against measured lattices, for 17 dopants in Si, Ge, diamond, GaAs, GaSb and two oxides, the median error in the strain over the dopants' density was 0.25 Å³, or 9%, with every sign right, which passed our check. In those oxides, Nb's in SrTiO₃ was 1% too large, and Sn's in In₂O₃ 37% too small. It has no layered host."], "members": [{"member": "C", "note": "In HSE06, r²SCAN, TASK and LAK its effect on the Fermi level is uncertain. In HSE06, r²SCAN, TASK and LAK it mixes so much with the band that its mass is rough.", "r²SCAN": 0.6}, {"member": "O", "note": "In r²SCAN and TASK its effect on the Fermi level is uncertain. In HSE06, r²SCAN, TASK and LAK it mixes so much with the band that its mass is rough.", "r²SCAN": 0.42}, {"member": "Si", "note": "Another site or form lies close, and the other methods might prefer it. In HSE06, r²SCAN, TASK and LAK it has a moment. In HSE06, r²SCAN, TASK and LAK its carriers are neither clearly free nor clearly bound. In HSE06, r²SCAN, TASK and LAK a band edge isn't well defined.", "r²SCAN": 4.12}, {"member": "S", "note": "In HSE06, r²SCAN, TASK and LAK its effect on the Fermi level is uncertain.", "r²SCAN": 3.34}, {"member": "Ge", "note": "Another site or form lies close, and the other methods might prefer it. In HSE06, r²SCAN, TASK and LAK it has a moment. In HSE06, r²SCAN, TASK and LAK its carriers are neither clearly free nor clearly bound. In HSE06, r²SCAN, TASK and LAK a band edge isn't well defined.", "r²SCAN": 4.56}, {"member": "Se", "note": "In HSE06, r²SCAN, TASK and LAK its effect on the Fermi level is uncertain.", "r²SCAN": 4.64}]}, {"quantity": "the Fermi level's depth into the conduction band, in eV", "methods_and_checks": ["Plane-wave PAW calculations in VASP 6.6.1 (our patched build) of ordered supercells with the undoped lattice, on r²SCAN's structures (with rVV10 in a layered host), with no spin–orbit coupling. Our own script unfolds their bands onto the host's. The rise of the absorption edge, or of the Fermi level over the valence edge, missed our check: for 10 donors in oxides and GaN, HSE06's was always above the measured one, by a median of 0.24 eV, or 82%, and the meta-GGAs' by 0.23 to 0.29 eV. It had the right order in 39 of the 41 pairs of one lab's samples that differ by over 0.05 eV. Between two shapes of cell, for 120 donors and acceptors in r²SCAN, the dopant's effect on the Fermi level differed by a median of 0.006 eV (2% of its depth), and for one in ten by over 0.04 eV (9%). Its effect on the mass differed by under 4% of the mass for nine in ten."], "members": [{"member": "O", "note": "In r²SCAN and TASK its effect on the Fermi level is uncertain. In HSE06, r²SCAN, TASK and LAK it mixes so much with the band that its mass is rough.", "TASK": 0.846}, {"member": "S", "note": "In HSE06, r²SCAN, TASK and LAK its effect on the Fermi level is uncertain.", "HSE06": 1.1, "TASK": 1.097, "LAK": 0.987}, {"member": "Se", "note": "In HSE06, r²SCAN, TASK and LAK its effect on the Fermi level is uncertain.", "HSE06": 1.054, "TASK": 1.036, "LAK": 0.931}]}, {"quantity": "the electrons' optical mass, in free electron masses", "methods_and_checks": ["Plane-wave PAW calculations in VASP 6.6.1 (our patched build) of ordered supercells with the undoped lattice, on r²SCAN's structures (with rVV10 in a layered host), with no spin–orbit coupling. Our own script unfolds their bands onto the host's. The masses missed our check against measured plasma energies: for 10 pairs of host and dopant, HSE06's median error was 32%, and the meta-GGAs' 19 to 34%. In HSE06, Mo in In₂O₃ got no mass, and counts as a miss. P in Ge was within 1%, Sn in In₂O₃ about 10% too light, C in GaAs 45% too heavy, and Nb in SrTiO₃ 65% too light. Two labs' masses for Al in ZnO themselves differ by a factor of 1.8. Between two shapes of cell, for 120 donors and acceptors in r²SCAN, the dopant's effect on the Fermi level differed by a median of 0.006 eV (2% of its depth), and for one in ten by over 0.04 eV (9%). Its effect on the mass differed by under 4% of the mass for nine in ten."], "members": [{"member": "O", "note": "In r²SCAN and TASK its effect on the Fermi level is uncertain. In HSE06, r²SCAN, TASK and LAK it mixes so much with the band that its mass is rough.", "HSE06": 0.444, "r²SCAN": 0.485, "TASK": 0.452, "LAK": 0.484}, {"member": "S", "note": "In HSE06, r²SCAN, TASK and LAK its effect on the Fermi level is uncertain.", "HSE06": 0.477, "r²SCAN": 0.512, "TASK": 0.483, "LAK": 0.522}, {"member": "Se", "note": "In HSE06, r²SCAN, TASK and LAK its effect on the Fermi level is uncertain.", "HSE06": 0.449, "r²SCAN": 0.485, "TASK": 0.457, "LAK": 0.487}], "agreement": {"margin": 0.04, "all methods": {"on_each_member's_sign": {"agree": 3, "disagree": 0}, "on_each_pair's_order": {"agree": 0, "disagree": 0, "too_close_to_tell": 3}}, "r²SCAN against HSE06": {"on_each_member's_sign": {"agree": 3, "disagree": 0}, "on_each_pair's_order": {"agree": 0, "disagree": 0, "too_close_to_tell": 3}, "mean_difference": 0.0373, "mean_absolute_difference_as_percent_of_the_mean_size": 8.2, "mean_absolute_difference_in_changes_between_members_as_percent_of_their_mean_size": null}, "TASK against HSE06": {"on_each_member's_sign": {"agree": 3, "disagree": 0}, "on_each_pair's_order": {"agree": 0, "disagree": 0, "too_close_to_tell": 3}, "mean_difference": 0.00733, "mean_absolute_difference_as_percent_of_the_mean_size": 1.6, "mean_absolute_difference_in_changes_between_members_as_percent_of_their_mean_size": null}, "LAK against HSE06": {"on_each_member's_sign": {"agree": 3, "disagree": 0}, "on_each_pair's_order": {"agree": 0, "disagree": 0, "too_close_to_tell": 3}, "mean_difference": 0.041, "mean_absolute_difference_as_percent_of_the_mean_size": 9.0, "mean_absolute_difference_in_changes_between_members_as_percent_of_their_mean_size": null}}}, {"quantity": "the electrons' optical mass over that of the undoped host's rigid bands with as many, less one, in %", "methods_and_checks": ["Plane-wave PAW calculations in VASP 6.6.1 (our patched build) of ordered supercells with the undoped lattice, on r²SCAN's structures (with rVV10 in a layered host), with no spin–orbit coupling. Our own script unfolds their bands onto the host's. Between two shapes of cell, for 120 donors and acceptors in r²SCAN, the dopant's effect on the Fermi level differed by a median of 0.006 eV (2% of its depth), and for one in ten by over 0.04 eV (9%). Its effect on the mass differed by under 4% of the mass for nine in ten."], "members": [{"member": "O", "note": "In r²SCAN and TASK its effect on the Fermi level is uncertain. In HSE06, r²SCAN, TASK and LAK it mixes so much with the band that its mass is rough.", "HSE06": -5.0, "r²SCAN": 1.0, "TASK": -1.0, "LAK": -1.0}, {"member": "S", "note": "In HSE06, r²SCAN, TASK and LAK its effect on the Fermi level is uncertain.", "HSE06": 2.0, "r²SCAN": 6.0, "TASK": 6.0, "LAK": 7.0}, {"member": "Se", "note": "In HSE06, r²SCAN, TASK and LAK its effect on the Fermi level is uncertain.", "HSE06": -4.0, "r²SCAN": 1.0, "TASK": 0.0, "LAK": 0.0}], "agreement": {"margin": 8.0, "all methods": {"on_each_member's_sign": {"agree": 0, "disagree": 0, "too_close_to_tell": 3}, "on_each_pair's_order": {"agree": 0, "disagree": 0, "too_close_to_tell": 3}}, "r²SCAN against HSE06": {"on_each_member's_sign": {"agree": 0, "disagree": 0, "too_close_to_tell": 3}, "on_each_pair's_order": {"agree": 0, "disagree": 0, "too_close_to_tell": 3}, "mean_difference": 5.0, "mean_absolute_difference_as_percent_of_the_mean_size": null, "mean_absolute_difference_in_changes_between_members_as_percent_of_their_mean_size": null}, "TASK against HSE06": {"on_each_member's_sign": {"agree": 0, "disagree": 0, "too_close_to_tell": 3}, "on_each_pair's_order": {"agree": 0, "disagree": 0, "too_close_to_tell": 3}, "mean_difference": 4.0, "mean_absolute_difference_as_percent_of_the_mean_size": null, "mean_absolute_difference_in_changes_between_members_as_percent_of_their_mean_size": null}, "LAK against HSE06": {"on_each_member's_sign": {"agree": 0, "disagree": 0, "too_close_to_tell": 3}, "on_each_pair's_order": {"agree": 0, "disagree": 0, "too_close_to_tell": 3}, "mean_difference": 4.33, "mean_absolute_difference_as_percent_of_the_mean_size": null, "mean_absolute_difference_in_changes_between_members_as_percent_of_their_mean_size": null}}}, {"quantity": "the scattering potential for electrons, in eV Å³", "methods_and_checks": ["Plane-wave PAW calculations in VASP 6.6.1 (our patched build) of ordered supercells with the undoped lattice, on r²SCAN's structures (with rVV10 in a layered host), with no spin–orbit coupling. Our own script unfolds their bands onto the host's. The array folds host states near the conduction edge onto each other, and the dopant's self-consistent potential mixes them. The scattering potential is the root-mean-square matrix element between those that first become nearly level, about 0.00 eV from the edge and 1.74 Å⁻¹ apart, times the cell's volume. Where a second band is nearly level at the same wavevector, the mean includes the element with it too, which may be zero by symmetry. In the Born approximation the rate of scattering between them goes as its square. It isn't a mobility, and says nothing of scattering between other states. It's left out where the dopant mixes them strongly with further levels. It hasn't been checked against measurements."], "members": [{"member": "O", "note": "In r²SCAN and TASK its effect on the Fermi level is uncertain. In HSE06, r²SCAN, TASK and LAK it mixes so much with the band that its mass is rough.", "HSE06": 97.0, "r²SCAN": 79.0, "TASK": 83.0, "LAK": 86.0}, {"member": "S", "note": "In HSE06, r²SCAN, TASK and LAK its effect on the Fermi level is uncertain.", "HSE06": 20.0, "r²SCAN": 13.0, "TASK": 13.0, "LAK": 14.0}, {"member": "Se", "note": "In HSE06, r²SCAN, TASK and LAK its effect on the Fermi level is uncertain.", "HSE06": 57.0, "r²SCAN": 46.0, "TASK": 52.0, "LAK": 51.0}], "agreement": {"margin": 10.0, "all methods": {"on_each_member's_sign": {"agree": 3, "disagree": 0}, "on_each_pair's_order": {"agree": 3, "disagree": 0}}, "r²SCAN against HSE06": {"on_each_member's_sign": {"agree": 3, "disagree": 0}, "on_each_pair's_order": {"agree": 3, "disagree": 0}, "mean_difference": -12.0, "mean_absolute_difference_as_percent_of_the_mean_size": 20.7, "mean_absolute_difference_in_changes_between_members_as_percent_of_their_mean_size": 14.3}, "TASK against HSE06": {"on_each_member's_sign": {"agree": 3, "disagree": 0}, "on_each_pair's_order": {"agree": 3, "disagree": 0}, "mean_difference": -8.67, "mean_absolute_difference_as_percent_of_the_mean_size": 14.9, "mean_absolute_difference_in_changes_between_members_as_percent_of_their_mean_size": 11.7}, "LAK against HSE06": {"on_each_member's_sign": {"agree": 3, "disagree": 0}, "on_each_pair's_order": {"agree": 3, "disagree": 0}, "mean_difference": -7.67, "mean_absolute_difference_as_percent_of_the_mean_size": 13.2, "mean_absolute_difference_in_changes_between_members_as_percent_of_their_mean_size": 6.5}}}]}